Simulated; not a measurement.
{"formula": "Na2MoF6", "space_group": "P4_2/mnm", "property": "magnetic ground state among collinear orders", "method": {"name": "r²SCAN+U (U = 2.7 eV on Mo)", "program": "dft", "known_error": "On oxides and halides with a U in our tests, it told rightly whether a magnet has a net moment or is an antiferromagnet in 158 of 184, missed measured ordered moments by 0.3 μB on average, and gave an order to 10 of 11 that really have none. Its competing phases and elements may have used any of our builds. Put on one zero, their energies agreed within 0.13 meV per atom in nine of ten, but about one magnetic run in fifty ended in another state."}, "notes": ["The moments are spins alone, and a site's is that within a sphere whose radius is about 0.4 of its atom's shortest bond. That holds only a third to three quarters of a 4d or 5d ion's spin.", "The gap in r²SCAN+U may be too narrow, but a U on Mo or W can also open a gap in a crystal that is really a metal."], "caution": "Some of these results are doubtful; see the notes after them.", "values": {"magnetic_order": "ferromagnetic", "kind_of_order_is_decided_in_this_method": false, "net_moment_μB_per_formula_unit": 2.0, "magnetisation_T": 0.18, "site_moments_μB": {"Mo": 1.11}, "list_of_orders": [{"order": "parallel spins", "energy_meV_per_magnetic_atom": 0}, {"order": "spins opposed in none of the Mo–Mo pairs at 4.99 Å and half at 6.19 Å", "energy_meV_per_magnetic_atom": 0.0}, {"order": "spins opposed in none of the Mo–Mo pairs at 4.99 Å and all at 6.19 Å", "energy_meV_per_magnetic_atom": 0.0}, {"order": "spins opposed in half of the Mo–Mo pairs at 4.99 Å and half at 6.19 Å", "energy_meV_per_magnetic_atom": 0.2}, {"order": "spins opposed in all of the Mo–Mo pairs at 4.99 Å and half at 6.19 Å", "energy_meV_per_magnetic_atom": 0.3}]}, "structure": {"cell": {"a": 4.989, "c": 10.182}, "sites": [["Na", "4e", 0, 0, 0.3352], ["Mo", "2a", 0, 0, 0], ["F", "4f", 0.2764, 0.2764, 0], ["F", "8j", 0.3167, 0.3167, 0.3529]], "relaxed_in": "r²SCAN+U (U = 2.7 eV on Mo)", "starting_structure": "a calculated one from the Alexandria database"}, "ground_state": {"method": "r²SCAN+U", "program": "dft", "energy_above_hull_meV_per_atom": 0}, "notes_on_the_results": {"notes": ["By their coarse meshes of k-points, the list's energies can be several meV off.", "The lowest orders that were compared lie within 1 meV per magnetic atom of each other, so in this method the crystal would order only below about 10 K, if at all, unless other pairs of spins couple more strongly.", "The magnetic order is undecided, since the lowest states are too close to rank with confidence. One of them has opposed spins and no net moment, and the values are for another.", "This is the lowest state found from six collinear starts. The list's distances and energies, per Mo, are from rougher runs with fewer k-points, on the structure relaxed from parallel spins. With the full k-points, and relaxed only where that promised a gain, the best other state (spins opposed in none of the pairs at 4.99 Å and all at 6.19 Å) lies within 0.1 meV per Mo of it. An order that turns over less often, as with two layers up and two down, or unevenly, as with one spin in four, lies closer to parallel spins, at 0.0 meV per Mo with the full k-points, but isn't counted as the best other state. In the rougher runs, an opposed order at +0.3 meV per Mo has a gap in r²SCAN+U that is 0.09 eV wider than parallel spins'. The list leaves out the state without moments, which lies at +1494.", "The electrons with a U may settle in several states, and this is the lowest that a search found in this cell."]}}